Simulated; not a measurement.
{"material": "amorphous SiO₂/largely crystalline HfO₂ with an oxide layer of 50% Tb and 50% Ti", "family": "dipole layers between amorphous silica and largely crystalline hafnia", "design": {"dopant": "Tb", "codopant": "Ti", "share": 50}, "added_cations_1e14_per_cm2": {"Tb": 3.63, "Ti": 3.63}, "method": "Learned potentials made this structure. NEP89 quenched the two films, and PET-MAD relaxed them, and then, with every mass set to 25 u, melted the middle of the stack at 5000 K, held it at 3200 K for 4.5 ps, cooled it to 1400 K in 9 ps and then to 100 K, and relaxed it. r²SCAN in our DFT code at 500 eV (PAW, Γ point, dipole correction) then relaxed it for up to 12 steps, towards 0.12 eV/Å. Atoms tagged 0 stayed where the potentials put them, and those tagged 2 moved as one body. The undoped stacks' and crystalline oxides' values were calculated beforehand in our DFT code, with the same PAW files. A threshold shift is the vacuum step of a blank, which is the same stack with a layer of HfO₂, less this stack's. The learned potential is poor for open 4f shells, so it melted Y in place of Tb, and only the DFT relaxation tells the two apart. There Tb is trivalent, with its 4f electrons held in the core, so their levels are left out of the gap.", "check_against_measurements": "This method missed its check: for six elements, differences between mean shifts were 0.32 V off, where 0.25 was allowed and predicting no change gives 0.44. That supports a large change's direction, and not its size. The other quantities are unchecked. No measured shift was compared for Tb. Measured with Ti alone, in other stacks: about +0.25 V for 1 nm of its oxide (Maeng et al., Applied Physics Letters 96, 082905, 2010).", "limits": "There is no silicon channel, gate metal or fixed charge, and the layer was put at the interface by hand. The potentials have no explicit long-range electrostatics. PET-MAD's energies favour large dipoles more than r²SCAN's do, so it probably exaggerates differences between layers. The slab's free faces can set its gap. The melt's height is fixed by an assumed volume for each oxide, which the added thickness mostly repeats.", "note": "This is one small glass. Its step scatters from glass to glass by 0.6 to 1.2 V, depending on the layer, so only the mean of many is a prediction. A state's shares are as our DFT code divides it among the atoms, and another division would give other shares.", "caution": "Some of these results are doubtful; see the notes after them.", "zero_of_the_shifts": "The blank only adds HfO₂ to HfO₂, which should shift nothing, yet its vacuum step lies 0.26 ± 0.05 V from that of the stack with no layer, for an unknown cause. So the zero of these shifts is unsure by about that much, and those from the blank were mostly more negative than the measured ones. This layer's mean shift is negative from the blank and positive from the stack with no layer, so the calculation doesn't show which way it moves a threshold.", "threshold_shift_of_all_cells_V": {"mean": -0.234, "standard_error": 0.068, "cells": 128, "mean_from_the_stack_with_no_layer": 0.031}, "r2SCAN": {"vacuum_step_hafnia_less_silica_eV": 0.002, "slab_gap_eV": 2.924, "highest_filled_state_shares": {"Si": 0.0, "O": 0.95, "Hf": 0.04, "Ti": 0.0, "Tb": 0.01}, "lowest_empty_state_shares": {"Si": 0.02, "O": 0.24, "Hf": 0.01, "Ti": 0.74, "Tb": 0.0}, "threshold_shift_V": -1.395, "largest_force_left_eV_per_angstrom": 0.112, "dopants": {"Tb": {"effective_coordination_number": 5.51, "oxygen_bond_angstrom": 2.301, "share_of_its_oxygens_on_Si": 0.21, "share_of_its_oxygens_on_Hf": 0.74}, "Ti": {"effective_coordination_number": 4.23, "oxygen_bond_angstrom": 1.858, "share_of_its_oxygens_on_Si": 0.4, "share_of_its_oxygens_on_Hf": 0.47}}, "Si_O_Si_bridges": 43, "oxygens_on_one_Si": 10, "O_O_bonds": 0}, "structure_from_the_learned_potentials": {"cell_angstrom": [10.5, 10.5, 29.0], "elements": "Si O O O O O O O O O Si Si O Si O O O O O Si O O Si Si Si O O Si O O O O O Si Si Si Si O O O Si O Si O O Si O Si O O O O O O O Si Si O O Si O Si Si O O Si O O O O O Si Hf Hf O Hf Hf O O O Hf O Hf O O O O O O O O O O O Hf Hf O O O O O O O O O O O Hf O O O Hf O Hf Hf O Hf O O Hf O Hf Hf O O Hf O O Hf O O Hf Hf O Hf O O O Hf O Hf O O Hf Ti O O Ti O O O Tb O Ti O O O Ti O Tb O O O Tb Tb O", "tags": "0100100000001111101000011001101000111101010101101010101100100110000111101112121222122222222111221122211212211212121112121222111221112121111212211111111111111111111111", "positions_angstrom": [[1.001, 0.464, 6.284], [0.546, 9.186, 10.21], [0.733, 9.462, 5.658], [10.414, 1.648, 5.943], [2.471, 9.257, 11.964], [9.079, 9.995, 8.622], [3.467, 5.588, 7.497], [7.79, 6.24, 5.296], [2.524, 7.428, 5.671], [0.857, 7.606, 7.609], [3.625, 1.691, 6.748], [9.263, 5.832, 5.879], [9.269, 1.899, 12.404], [3.961, 9.813, 11.785], [7.574, 2.918, 15.363], [10.318, 3.645, 10.644], [8.833, 5.149, 12.108], [1.061, 4.887, 7.846], [0.09, 10.138, 12.715], [0.24, 6.236, 8.239], [2.949, 3.075, 7.235], [9.174, 3.035, 7.976], [0.988, 7.881, 6.007], [9.503, 5.044, 10.625], [4.265, 3.468, 10.642], [4.939, 6.402, 5.348], [7.831, 2.153, 5.918], [9.556, 2.22, 10.855], [10.395, 6.171, 9.849], [4.55, 7.909, 7.428], [4.965, 2.188, 9.926], [6.599, 3.22, 7.976], [0.977, 0.293, 7.89], [2.572, 4.368, 8.109], [9.766, 0.791, 13.512], [0.067, 10.363, 9.18], [0.412, 6.857, 13.892], [7.331, 9.099, 10.503], [10.41, 6.859, 5.286], [5.077, 8.676, 12.048], [3.802, 6.824, 6.463], [8.066, 2.31, 10.172], [9.294, 2.764, 6.352], [8.089, 4.82, 9.737], [5.089, 1.95, 6.08], [6.199, 8.056, 11.06], [3.091, 4.082, 9.651], [7.906, 3.385, 8.953], [3.646, 2.982, 12.086], [3.947, 0.714, 7.981], [8.428, 0.229, 14.238], [9.305, 6.053, 7.503], [0.004, 1.154, 10.143], [6.349, 5.993, 7.458], [5.462, 4.501, 10.994], [3.914, 2.031, 13.387], [7.565, 9.588, 8.952], [6.233, 4.165, 5.521], [0.475, 7.575, 12.407], [6.339, 5.727, 5.851], [6.504, 0.295, 8.726], [4.986, 0.738, 9.211], [0.871, 9.032, 11.816], [2.498, 0.951, 5.836], [7.126, 8.416, 7.933], [6.422, 2.822, 6.389], [9.533, 4.225, 5.627], [9.381, 6.982, 14.539], [5.592, 7.299, 9.751], [5.291, 2.364, 14.234], [4.295, 10.229, 10.262], [5.906, 7.376, 8.163], [0.11, 0.168, 18.168], [8.96, 2.761, 19.56], [8.696, 9.297, 17.831], [8.87, 7.076, 23.285], [5.279, 8.064, 19.64], [1.866, 8.33, 21.7], [1.897, 4.262, 17.933], [1.869, 0.355, 21.895], [3.619, 9.742, 22.184], [5.368, 8.33, 21.702], [7.183, 5.503, 18.431], [0.122, 5.926, 23.708], [3.619, 3.119, 23.656], [8.869, 5.603, 21.899], [0.119, 8.366, 23.657], [5.367, 3.08, 21.699], [7.115, 3.118, 23.655], [7.118, 8.368, 23.66], [3.62, 0.679, 23.709], [8.837, 6.729, 17.874], [3.681, 4.282, 20.035], [7.217, 5.641, 16.064], [3.619, 4.491, 22.184], [0.119, 9.741, 22.187], [0.36, 1.718, 19.518], [1.827, 9.441, 18.114], [0.12, 3.118, 23.653], [7.118, 0.679, 23.714], [1.869, 3.081, 21.699], [6.269, 9.12, 15.376], [0.144, 6.96, 19.697], [3.62, 5.928, 23.711], [1.579, 6.919, 17.556], [8.868, 8.33, 21.702], [5.371, 0.355, 21.895], [6.822, 1.172, 14.974], [5.663, 4.009, 17.732], [5.368, 5.605, 21.896], [10.392, 4.736, 16.271], [7.118, 9.741, 22.189], [3.678, 1.87, 19.19], [1.87, 7.075, 23.282], [5.273, 2.99, 19.568], [3.176, 10.137, 15.727], [7.163, 0.199, 18.394], [8.868, 0.354, 21.9], [5.618, 6.712, 18.045], [5.37, 1.826, 23.283], [7.176, 9.507, 20.054], [8.869, 1.826, 23.284], [5.368, 7.076, 23.285], [7.117, 5.929, 23.709], [6.952, 1.766, 19.608], [5.855, 4.201, 15.591], [6.109, 0.883, 16.737], [0.12, 0.678, 23.709], [1.87, 1.828, 23.282], [0.523, 9.858, 16.095], [10.476, 9.553, 19.946], [1.932, 8.151, 19.631], [7.117, 4.492, 22.184], [8.877, 1.309, 18.045], [0.12, 4.492, 22.183], [3.528, 6.953, 19.573], [7.022, 4.271, 20.069], [8.825, 4.181, 18.228], [8.896, 8.063, 19.581], [1.872, 5.606, 21.892], [0.07, 5.401, 18.228], [3.615, 8.369, 23.654], [8.868, 3.08, 21.7], [2.038, 2.942, 19.507], [4.792, 9.372, 16.389], [1.395, 1.664, 17.043], [6.884, 6.959, 12.0], [1.616, 0.767, 15.562], [5.469, 9.41, 18.113], [3.91, 4.717, 15.691], [0.15, 4.216, 19.99], [3.676, 5.746, 17.777], [4.194, 0.518, 12.842], [1.971, 8.408, 16.432], [0.704, 5.252, 13.854], [6.609, 4.755, 13.66], [3.795, 7.836, 16.529], [6.876, 5.181, 11.982], [3.633, 9.352, 20.163], [8.971, 4.713, 14.659], [1.466, 7.621, 14.852], [0.2, 1.606, 14.536], [2.7, 2.148, 14.441], [8.045, 7.83, 16.042], [1.779, 4.004, 15.49], [7.209, 6.964, 19.903]]}, "structure_after_r2SCAN": {"cell_angstrom": [10.5, 10.5, 29.0], "elements": "Si O O O O O O O O O Si Si O Si O O O O O Si O O Si Si Si O O Si O O O O O Si Si Si Si O O O Si O Si O O Si O Si O O O O O O O Si Si O O Si O Si Si O O Si O O O O O Si Hf Hf O Hf Hf O O O Hf O Hf O O O O O O O O O O O Hf Hf O O O O O O O O O O O Hf O O O Hf O Hf Hf O Hf O O Hf O Hf Hf O O Hf O O Hf O O Hf Hf O Hf O O O Hf O Hf O O Hf Ti O O Ti O O O Tb O Ti O O O Ti O Tb O O O Tb Tb O", "tags": "0100100000001111101000011001101000111101010101101010101100100110000111101112121222122222222111221122211212211212121112121222111221112121111212211111111111111111111111", "positions_angstrom": [[1.001, 0.464, 6.284], [0.623, 9.207, 10.121], [0.733, 9.462, 5.658], [10.414, 1.648, 5.943], [2.602, 8.937, 11.787], [9.079, 9.995, 8.622], [3.467, 5.588, 7.497], [7.79, 6.24, 5.296], [2.524, 7.428, 5.671], [0.857, 7.606, 7.609], [3.625, 1.691, 6.748], [9.263, 5.832, 5.879], [9.508, 2.001, 12.413], [4.007, 9.672, 11.654], [7.828, 2.678, 14.992], [10.397, 3.663, 10.507], [8.911, 5.112, 12.025], [1.061, 4.887, 7.846], [0.505, 10.3, 12.582], [0.24, 6.236, 8.239], [2.949, 3.075, 7.235], [9.174, 3.035, 7.976], [0.988, 7.881, 6.007], [9.58, 5.051, 10.569], [4.309, 3.472, 10.568], [4.939, 6.402, 5.348], [7.831, 2.153, 5.918], [9.628, 2.266, 10.833], [10.43, 6.22, 9.835], [4.55, 7.909, 7.428], [4.93, 2.104, 9.948], [6.599, 3.22, 7.976], [0.977, 0.293, 7.89], [2.572, 4.368, 8.109], [10.097, 0.837, 13.453], [0.064, 10.37, 9.158], [0.495, 6.774, 13.622], [7.391, 9.084, 10.496], [10.41, 6.859, 5.286], [5.207, 8.68, 12.066], [3.802, 6.824, 6.463], [8.095, 2.365, 10.222], [9.294, 2.764, 6.352], [8.137, 4.84, 9.692], [5.089, 1.95, 6.08], [6.29, 8.017, 11.068], [3.083, 4.061, 9.635], [7.906, 3.385, 8.953], [3.774, 3.086, 12.068], [3.947, 0.714, 7.981], [8.809, 0.094, 14.061], [9.305, 6.053, 7.503], [-0.006, 1.164, 10.098], [6.349, 5.993, 7.458], [5.537, 4.504, 10.711], [4.074, 1.957, 13.216], [7.565, 9.588, 8.952], [6.233, 4.165, 5.521], [0.379, 7.655, 12.246], [6.339, 5.727, 5.851], [6.504, 0.295, 8.726], [4.983, 0.683, 9.199], [0.993, 9.029, 11.704], [2.498, 0.951, 5.836], [7.126, 8.416, 7.933], [6.422, 2.822, 6.389], [9.533, 4.225, 5.627], [9.526, 6.811, 14.344], [5.638, 7.29, 9.756], [5.532, 2.078, 13.936], [4.362, 10.033, 10.126], [5.906, 7.376, 8.163], [0.409, -0.102, 17.874], [9.273, 2.509, 19.17], [9.018, 9.029, 17.45], [9.217, 6.787, 22.864], [5.649, 7.806, 19.219], [2.213, 8.041, 21.279], [2.192, 3.982, 17.488], [2.216, 0.066, 21.474], [3.966, 9.453, 21.763], [5.716, 8.041, 21.281], [7.524, 5.214, 18.054], [0.469, 5.637, 23.287], [3.966, 2.83, 23.234], [9.216, 5.314, 21.478], [0.466, 8.077, 23.236], [5.714, 2.79, 21.278], [7.462, 2.829, 23.234], [7.465, 8.079, 23.239], [3.967, 0.39, 23.288], [9.145, 6.458, 17.501], [4.003, 3.987, 19.565], [7.507, 5.334, 15.707], [3.966, 4.202, 21.763], [0.466, 9.452, 21.766], [0.615, 1.41, 19.277], [2.131, 9.139, 17.728], [0.467, 2.829, 23.232], [7.465, 0.39, 23.292], [2.216, 2.792, 21.278], [6.515, 9.166, 14.904], [0.502, 6.678, 19.274], [3.967, 5.639, 23.29], [2.021, 6.647, 17.166], [9.215, 8.041, 21.281], [5.718, 0.066, 21.474], [7.08, 0.885, 14.665], [5.936, 3.756, 17.388], [5.715, 5.316, 21.475], [10.732, 4.645, 15.853], [7.466, 9.452, 21.768], [4.019, 1.55, 18.819], [2.218, 6.786, 22.861], [5.584, 2.664, 19.186], [3.502, 10.117, 15.434], [7.516, -0.05, 18.021], [9.215, 0.065, 21.479], [5.998, 6.485, 17.59], [5.717, 1.537, 22.862], [7.514, 9.217, 19.645], [9.216, 1.537, 22.863], [5.715, 6.787, 22.864], [7.464, 5.64, 23.288], [7.289, 1.479, 19.246], [6.122, 3.916, 15.285], [6.403, 0.762, 16.462], [0.467, 0.39, 23.288], [2.217, 1.539, 22.861], [0.871, 9.775, 15.75], [10.816, 9.241, 19.571], [2.31, 7.838, 19.232], [7.464, 4.203, 21.763], [9.219, 1.054, 17.666], [0.467, 4.202, 21.762], [3.923, 6.668, 19.224], [7.396, 3.963, 19.655], [9.174, 3.911, 17.793], [9.233, 7.772, 19.186], [2.219, 5.317, 21.471], [0.414, 5.138, 17.834], [3.962, 8.08, 23.233], [9.215, 2.791, 21.279], [2.32, 2.59, 19.021], [5.076, 9.298, 16.013], [1.794, 1.371, 17.065], [6.976, 6.899, 11.97], [1.943, 0.722, 15.438], [5.909, 9.112, 17.653], [4.259, 4.62, 15.313], [0.496, 3.929, 19.558], [4.038, 5.359, 17.512], [4.031, 0.492, 12.553], [2.323, 8.195, 16.079], [0.847, 5.207, 13.352], [6.674, 4.513, 13.337], [4.137, 7.734, 16.07], [6.954, 5.114, 11.756], [3.996, 9.079, 19.706], [9.203, 4.437, 14.364], [1.669, 7.412, 14.535], [0.482, 1.684, 14.489], [2.955, 2.137, 14.351], [8.13, 7.57, 15.784], [2.108, 4.158, 14.92], [7.543, 6.662, 19.521]]}, "notes_on_the_results": {"known_limit": "Where our DFT code holds a lanthanide's 4f shell in the core, it uses pslibrary's PAW files with an added f projector. That projector was set by agreement with VASP, so a repeat in VASP isn't wholly independent. "}, "run_times": ["melt and quench of 2 cells with the learned potential PET-MAD, 64 runs (166 atoms): 2,041 to 7,983 s each on 4 vCPUs (AMD EPYC, Intel Xeon).", "r²SCAN relaxation in our DFT code, 128 runs (166 atoms): 125 to 1,268 s each on 16 vCPUs (AMD EPYC, Intel Xeon).", "HSE06 single point in our DFT code, 4 runs (166 atoms): 578 to 921 s each on 16 vCPUs (AMD EPYC, Intel Xeon)."]}